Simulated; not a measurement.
{"formula": "C11H21AuCl4N2", "space_group": "Cmc2_1", "property": "orbital make-up of the electronic states", "method": {"name": "r²SCAN+rVV10, with Löwdin's projections of the states", "program": "our DFT code", "known_error": "In our tests on 61 crystals, our DFT code and VASP agreed within 0.05 eV on a centre and 1 point on a share nine times in ten, but another choice of orbitals often changes a share by 10 to 60% of itself, and typically moves a centre by 0.1 eV, or by 0.3 for an early metal's d and 0.7 for a metal's p."}, "notes": ["Our DFT code projects the states on free atoms' orbitals, made orthogonal by Löwdin's method, and our own script averages over energy, so counts and shares are approximate.", "A shell's centre is the mean energy of the middle 80% of its filled states, over all its element's atoms, and its marks are the means around their 10% and 90% points. Its count includes its share of the bonds, so a formally empty shell has one too.", "Energies are from the valence-band top, and states are counted down to −12 eV. A shell may have gaps between its marks, so its centre is a mean and needn't be a level. Weight in a distant band can pull a mark far out, and the centre too.", "The shares of the highest filled and the lowest empty state are means over any states that are degenerate with them. Those within 0.3 eV can differ, since a flatter band nearby can outweigh that state.", "The rest of the states lies in shells that aren't named, such as most elements' outer s, or in no orbital, as between the atoms. Most metals' empty p shells aren't projected on, so their neighbours' counts and shares take in part of that weight.", "These states are calculated without spin–orbit coupling, which would split Au 5d."], "caution": "Some of these results are doubtful; see the notes after them.", "values": {"filled_shells": {"N 2p": {"electrons_per_atom": 3.2, "centre_eV": -5.96, "lower_mark_eV": -10.7, "upper_mark_eV": -1.5}, "H 1s": {"electrons_per_atom": 0.7, "centre_eV": -4.82, "lower_mark_eV": -9.7, "upper_mark_eV": -2.8}, "Au 5d": {"electrons_per_atom": 9.0, "centre_eV": -4.06, "lower_mark_eV": -5.7, "upper_mark_eV": -1.4}, "C 2p": {"electrons_per_atom": 3.0, "centre_eV": -4.47, "lower_mark_eV": -8.0, "upper_mark_eV": -1.9}, "Cl 3p": {"electrons_per_atom": 5.4, "centre_eV": -1.88, "lower_mark_eV": -4.7, "upper_mark_eV": -0.7}}, "shares_within_0.3_eV_of_the_valence_band_top_percent": {"C 2p": 55, "Cl 3p": 41, "N 2p": 3, "Au 5d": 1, "the rest": 1}, "shares_within_0.3_eV_of_the_conduction_band_bottom_percent": {"Cl 3p": 63, "Au 5d": 31, "C 2p": 1, "the rest": 4}, "shares_of_the_highest_filled_state_percent": {"C 2p": 51, "Cl 3p": 45, "N 2p": 3, "the rest": 1}, "shares_of_the_lowest_empty_state_percent": {"Cl 3p": 61, "Au 5d": 31, "C 2p": 4, "the rest": 4}}, "structure": {"cell": {"a": 9.762, "b": 14.591, "c": 11.505}, "sites": [["N", "4a", 0, 0.1459, -0.0005], ["N", "4a", 0, 0.2781, 0.0858], ["H", "4a", 0, 0.0653, 0.7236], ["H", "4a", 0, 0.0619, 0.1526], ["H", "4a", 0, 0.229, 0.2624], ["H", "4a", 0, 0.2705, 0.8995], ["H", "4a", 0, 0.5035, 0.0127], ["H", "8b", 0.0913, 0.1603, 0.778], ["H", "8b", 0.0909, 0.4147, 0.9421], ["H", "8b", 0.1298, 0.3643, 0.2614], ["H", "8b", 0.13, 0.0192, 0.5102], ["H", "8b", 0.1341, 0.038, 0.3593], ["H", "8b", 0.1328, 0.4742, 0.1957], ["H", "8b", 0.2206, 0.0582, 0.9194], ["H", "8b", 0.22, 0.3807, 0.1294], ["Au", "4a", 0, 0.2942, 0.5811], ["C", "4a", 0, 0.0726, 0.9092], ["C", "4a", 0, 0.1182, 0.7905], ["C", "4a", 0, 0.1299, 0.1171], ["C", "4a", 0, 0.2125, 0.1712], ["C", "4a", 0, 0.2365, 0.9824], ["C", "4a", 0, 0.3789, 0.1089], ["C", "4a", 0, 0.4302, 0.9938], ["C", "8b", 0.1291, 0.4007, 0.1785], ["C", "8b", 0.1294, 0.0152, 0.9259], ["Cl", "8b", 0.1664, 0.3398, 0.7099], ["Cl", "8b", 0.1665, 0.2467, 0.453]], "relaxed_in": "r²SCAN+rVV10", "starting_structure": "a measured one from the Crystallography Open Database"}, "ground_state": {"method": "r²SCAN+rVV10", "program": "our DFT code", "energy_above_hull_meV_per_atom": 132, "magnetic_order": "none"}, "notes_on_the_results": {"notes": ["What a shell has below the lowest energy that is counted, as in the 2s bands of N, O and F, is left out, so its count can be short. That limit may run through a band here, so the marks and centres of N 2p may depend on it.", "The remaining notes are on the crystal's structure and ground state.", "In our tests on crystals of molecules, so narrow a gap in r²SCAN+rVV10 was typically 25 to 40% narrower than HSE06's."]}, "run_times": {"this_property": ["Our DFT code, r²SCAN+rVV10 single point with density of states (78 atoms, 3×3×3 k-mesh, 245-point k-mesh for the density of states): 2.7 min on 16 vCPUs (AMD EPYC)."]}}